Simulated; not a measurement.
{"formula": "TaV2Pt", "space_group": "Ama2", "property": "altermagnetism and spin splitting", "method": {"name": "r²SCAN", "program": "The DFT code and BoltzTraP2 26.3.1", "known_error": "Its classing of a given order agreed with a second analysis for all 137 antiferromagnets in our tests, and r²SCAN overstated the largest splitting by 40% in the one metal that we set against photoemission (Yang et al., arXiv:2405.12575)."}, "notes": ["The remaining notes are on the crystal's structure and ground state.", "r²SCAN can give a metal moments that are too large, or that the real one lacks, and can choose the wrong order."], "values": {"is_altermagnet": true, "largest_spin_moment_within_a_sphere_μB": 1.26, "wave_type": "d", "mean_splitting_in_the_top_1_eV_of_filled_states_eV": 0.025, "mean_splitting_in_the_bottom_1_eV_of_empty_states_eV": 0.045, "largest_splitting_in_those_filled_states_eV": 0.185, "largest_spin_polarisation_of_a_current_percent": 14, "is_clearly_below_other_sorts_of_order": null, "best_other_order_less_best_altermagnet_meV_per_magnetic_atom": 36}, "structure": {"cell": {"a": 4.92, "b": 7.016, "c": 6.987}, "sites": [["Ta", "4b", 0.25, 0.1288, 0], ["V", "4a", 0, 0, 0.3823], ["V", "4b", 0.25, 0.3808, 0.2499], ["Pt", "4b", 0.25, 0.2491, 0.6264]], "relaxed_in": "r²SCAN", "starting_structure": "a calculated one from the Open Quantum Materials Database"}, "ground_state": {"method": "r²SCAN", "program": "dft", "energy_above_hull_meV_per_atom": 7, "magnetic_order": "antiferromagnetic"}, "notes_on_the_results": {"notes": ["In the calculated order, spins are opposed in all of the V1–V1 pairs at 2.46 Å. An element's sites are numbered as they come in the structure. The real crystal's pattern can be another.", "It is an altermagnet, of d-wave type. No translation or inversion takes one spin's atoms to the other's, but a mirror does. So the two spins' bands are split, with a sign that changes across two surfaces through Γ. Of the orders that were searched, the best that isn't an altermagnet lies 48 meV per magnetic atom higher. That compares the best order of each sort on the structure and k-points of the search's rougher runs, and so leaves out what each gains by relaxing. An order that alternates from cell to cell is no altermagnet. For each of the 5 distinct ways to double the cell, the one that is most like this order was also run, with no atom moved from this order's own relaxed structure. The lowest of those, which alternates across the (011) planes, lies 36 meV per magnetic atom higher. The energy that is given for the best other order counts the lowest of the doubled cells too.", "The splittings leave out spin–orbit coupling, and are between each band and the same band of the other spin at its k-point. A mean splitting is over a mesh of 1,009 k-points that is skewed to keep off the planes where symmetry allows no splitting. The largest splitting found in the top 1 eV of the filled states is 0.18 eV, between −0.06 and +0.12 eV from the Fermi level, at a point near k = (0.27, 0.47, 0.01). Bands are paired in order of energy, which understates a splitting where they cross. By BoltzTraP2, at 300 K and with one relaxation time for both spins, a current is polarised by up to 14%, one way along [1 1 0] and the other way along [1 −1 0]. Here k is in the reciprocal axes of the conventional cell."]}, "run_times": {"this_property": ["r²SCAN single point with band energies (8 atoms, 700 k-points, bands at 504 k-points, spin-polarised): 53 s on 16 vCPUs (AMD EPYC).", "BoltzTraP2, band interpolation and Boltzmann transport for one spin (8 atoms, 7 bands, 477 irreducible k-points): 3 s on 16 vCPUs (AMD EPYC).", "r²SCAN single point, 9 runs (spin-polarised): from 18 s (8 atoms, 384 k-points) to 2.2 min (16 atoms, 192 k-points) on 16 vCPUs (AMD EPYC), summing to 11 min.", "Together these used 3.1 vCPU-hours."]}}